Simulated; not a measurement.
{"formula": "FeIrBr6", "space_group": "P-31c", "property": "band gap", "method": {"name": "HSE06, without phonons or spin–orbit coupling, but for the values that name the coupling", "program": "dft", "known_error": "In our tests on 44 magnetic insulators of 3d metals, HSE06 missed the measured gap, mostly an edge of absorption, by 0.7 eV on average, and was usually too wide."}, "notes": ["That is with the moments along c, and is only an estimate, since a magnet's band edges may be other states in the two methods.", "The remaining notes are on the crystal's structure and ground state.", "r²SCAN+U+rVV10 can choose the wrong magnetic order, or give one to a crystal that really has none."], "structure": {"cell": {"a": 6.374, "c": 12.084}, "sites": [["Fe", "2a", 0, 0, 0.25], ["Ir", "2c", "1/3", "2/3", 0.25], ["Br", "12i", 0.0205, 0.3412, 0.1313]], "relaxed_in": "r²SCAN+U+rVV10 (U = 2.5 eV on Fe)", "starting_structure": "a calculated one, made by putting other elements into a structure from the Materials Project or the Crystallography Open Database and relaxing it with the learned potential PET-OMat"}, "values": {"band_gap_eV": 1.88, "gap_type": "indirect", "valence_top_at": "M", "conduction_bottom_at": "Γ", "least_direct_gap_eV": 1.92, "least_direct_gap_at": "M", "band_gap_with_spin_orbit_eV": 1.73, "sizes_of_the_largest_moments_within_atomic_spheres_μB": {"Fe": 4.05}}, "ground_state": {"method": "r²SCAN+U+rVV10", "program": "dft", "energy_above_hull_meV_per_atom": 0, "band_gap_eV": 1.19, "band_gap_with_spin_orbit_eV": 1.04, "magnetic_order": "antiferromagnetic"}, "notes_on_the_results": {"notes": ["The gap with spin–orbit coupling is HSE06's, less the 0.15 eV that the coupling takes from the gap in r²SCAN+U+rVV10 on this structure."]}, "run_times": {"this_property": ["HSE06 single point with band energies (16 atoms, 32 k-points, bands at 3 k-points, spin-polarised): 1.9 min on 16 vCPUs (AMD EPYC)."]}}